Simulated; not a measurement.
{"series": "the Mo 3d line of Mo that is bonded to six Mo and two O at an interface, from that of the Mo electrode there, by the stack", "what_changes": "the stack, and the atom's own place and strain", "about": "These values are gathered from the members' own records, and the series may have further members that aren't given here. A pair of members is compared in the methods that have both. The methods disagree on it if two put it in opposite orders, each by more than any stated margin, and it's otherwise too close to tell if one is within that margin. Signs are counted likewise. A percentage is null where the mean size is within the margin. Agreement between methods doesn't show that they're right.", "quantities": [{"quantity": "its shift, in eV", "methods_and_checks": ["XPS binding energies by ΔSCF in VASP 6.6.1, with plane waves to 420 eV and PAW potentials, in the meta-GGA r²SCAN, the meta-GGA LAK and the GGA PBEsol, each self-consistent. A binding energy is the total energy with one core electron taken from one atom, less the ground state's, with the atoms held. The valence electrons relax about the hole. The hole is spherical and has no spin, and the other core electrons are frozen, so there are no multiplets, spin–orbit splittings, satellites or widths. The structures were relaxed beforehand in our DFT code's r²SCAN. The runs have the one k-point (¼, ¼, 0), 0.2 eV of Gaussian smearing and no spin. The electron goes to the Fermi level, so the cell stays neutral. The hole's periodic images are removed by this study's own model of a Gaussian charge between grounded plates, with the oxide's calculated optical permittivity. The metal's electrons screen the hole, partly on its own atom, whose gain is counted in the bands within about 1 eV of the Fermi level. Holes are made only in the metal and within about 5.5 Å of it, since in so small a cell a further one and its images can pull the oxide's conduction band down to the Fermi level. Each binding energy is calculated as a difference from the same line in a gas, and put on an absolute scale by the measured Mo 3d₅/₂ at 233.9 eV in Mo(C₅H₅)₂H₂ (as given in Wiebelhaus, Inorg. Chem.). A shift uses no measured value. Against measurements, this study's HSE06 values (r²SCAN's at metals) were off on average by 0.32 eV (28.4%) in 55 shifts of atoms at interfaces or defects (with the right sign in 50 of the 51 of 0.3 eV or more), 0.33 eV (12.1%) in 16 shifts between layers (with the right sign in 16 of the 16 of 0.3 eV or more) and 0.42 eV (42% of a typical shift of 1 eV) in 38 lines counted from another element's or from a metal's Fermi level. Our marks are 25% with nine right signs in ten for each of the first two groups, and 0.5 eV for the third. By those, the first misses. Without GeO₂'s values, whose miss led us to change Ge's PAW file, the first group was 0.29 eV (26.6%) off, and the first misses. 49 more measured values have no calculated one. A measured peak's assignment to a bonding is itself often inferred, and some were measured on another shell, as Ga's and Ge's 3d. As a test of the frozen core, HSE06's shifts between gas molecules were set against all-electron ΔSCF in PySCF: Mo 3d was, in one shift, 0.33 eV (7%) too large. Each value is one atom's, in one small model, and atoms of one bonding differ by a few tenths of an eV in a glass. The core is frozen but for the hole."], "members": [{"member": "Mo4 in a stack of amorphous Al₂O₃ between Mo(110) electrodes with 6.2 more O per nm², in the electrode's outer plane at interface 2", "r²SCAN": 0.35, "LAK": 0.34, "PBEsol": 0.32}, {"member": "Mo71 in a stack of monoclinic HfO₂(010) between Mo(110) electrodes, in the electrode's outer plane at interface 1", "r²SCAN": -0.07, "LAK": -0.09, "PBEsol": -0.04}], "agreement": {"margin": 0.1, "all methods": {"on_each_member's_sign": {"agree": 1, "disagree": 0, "too_close_to_tell": 1}, "on_each_pair's_order": {"agree": 1, "disagree": 0}}, "LAK against r²SCAN": {"on_each_member's_sign": {"agree": 1, "disagree": 0, "too_close_to_tell": 1}, "on_each_pair's_order": {"agree": 1, "disagree": 0}, "mean_difference": -0.015, "mean_absolute_difference_as_percent_of_the_mean_size": 7.1, "mean_absolute_difference_in_changes_between_members_as_percent_of_their_mean_size": 2.4}, "PBEsol against r²SCAN": {"on_each_member's_sign": {"agree": 1, "disagree": 0, "too_close_to_tell": 1}, "on_each_pair's_order": {"agree": 1, "disagree": 0}, "mean_difference": 0.0, "mean_absolute_difference_as_percent_of_the_mean_size": 14.3, "mean_absolute_difference_in_changes_between_members_as_percent_of_their_mean_size": 14.3}}}]}